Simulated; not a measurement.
{"formula": "C6H9IS3", "space_group": "P-1", "property": "spin–orbit splittings at the band edges", "method": {"name": "r²SCAN with spin–orbit coupling", "program": "dft", "known_error": "In our tests on 11 semiconductors with no atom heavier than tellurium, r²SCAN's split-off energies were typically 5% under the measured ones (in Carrier and Wei, arXiv:cond-mat/0403409), while its gaps are usually too narrow, and its spin splittings have had only one test against measurement (Sakano et al., arXiv:1205.3005)."}, "notes": ["The bands, and so the gap, were made self-consistent with spin–orbit coupling, with no atom moved.", "The crystal has an inversion, which with time reversal keeps every level twofold, so no band's spins are split.", "Coordinates of k are in the reciprocal axes of the conventional cell.", "The remaining notes are on the crystal's structure and ground state.", "In a crystal of molecules, the gap in r²SCAN+rVV10 was typically 35 to 45% narrower than by G₀W₀ in our tests.", "With spin–orbit coupling a gap in r²SCAN+rVV10 is usually too narrow, so it needn't be nearer the real one than the gap without."], "values": {"r²SCAN_gap_without_the_coupling_eV": 2.99, "r²SCAN_gap_with_the_coupling_eV": 2.76, "valence_top_at": "zone-boundary point k = (0.5, 0, 0)", "conduction_bottom_at": "near k = (0.5, 0.42, −0.25)", "valence_spin_splitting_meV": 0, "valence_spin_splitting_coefficient_α_eV_Å": 0, "conduction_spin_splitting_meV": 0, "conduction_spin_splitting_coefficient_α_eV_Å": 0}, "structure": {"cell": {"a": 6.442, "b": 7.69, "c": 11.13, "alpha": 73.76, "beta": 81.29, "gamma": 75.67}, "sites": [["C", "2i", 0.1262, 0.4631, 0.1479], ["C", "2i", 0.1967, 0.4055, 0.696], ["C", "2i", 0.2546, 0.8912, 0.4453], ["C", "2i", 0.2715, 0.9017, 0.1306], ["C", "2i", 0.3735, 0.3146, 0.7625], ["C", "2i", 0.3763, 0.3115, 0.638], ["H", "2i", 0.0244, 0.3823, 0.1276], ["H", "2i", 0.1068, 0.6022, 0.0854], ["H", "2i", 0.1624, 0.8098, 0.4176], ["H", "2i", 0.1758, 0.9339, 0.5293], ["H", "2i", 0.1665, 0.8321, 0.2043], ["H", "2i", 0.1978, 0.9489, 0.042], ["H", "2i", 0.2951, 0.3914, 0.1432], ["H", "2i", 0.2803, 1.011, 0.3694], ["H", "2i", 0.3095, 0.0175, 0.1547], ["S", "2i", 0.0595, 0.4757, 0.3095], ["S", "2i", 0.481, 0.2592, 0.8996], ["S", "2i", 0.4889, 0.2498, 0.5058], ["I", "2i", 0.2906, 0.8433, 0.7941]], "relaxed_in": "r²SCAN+rVV10", "starting_structure": "a measured one from the Crystallography Open Database"}, "ground_state": {"method": "r²SCAN+rVV10", "program": "dft", "energy_above_hull_meV_per_atom": 192, "magnetic_order": "none"}, "notes_on_the_results": {"notes": ["Without the coupling, the valence edge at the zone-boundary point k = (0.5, 0, 0) has three levels within 110 meV. With it, the second pair of levels there lies 34 meV lower than the first, and the third 136 meV lower. The closest fit to one threefold level has a split-off energy of 71 meV. That doesn't count as a value, since without the coupling another level lies only 43 meV beyond them, and may be among those pairs.", "Without the coupling, the conduction edge isn't a threefold level that lies clear of the other bands, so it gets no split-off energy."]}, "run_times": {"this_property": ["r²SCAN single point, 2 runs (38 atoms): 8 s (18 k-points) and 15 s (90 k-points) on 16 vCPUs (Intel Xeon).", "r²SCAN single point with band energies, 2 runs (38 atoms, 18 k-points): 40 s (bands at 52 k-points) and 41 s (bands at 111 k-points) on 16 vCPUs (Intel Xeon).", "r²SCAN+SOC single point with band energies (38 atoms, 18 k-points, with a search for the band edges over many further k-points): 46 s on 16 vCPUs (AMD EPYC).", "Together these used 40 vCPU-minutes."]}}